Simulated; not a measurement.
{"formula": "ZnSbAsO6", "space_group": "P-31c", "property": "infrared spectrum", "method": {"name": "r²SCAN, from the harmonic vibrations at Γ and the Born charges", "program": "dft", "known_error": "In our tests of r²SCAN on 200 measured infrared and Raman lines of 41 crystals, half of the frequencies were within 1.6% and nine in ten within 7%, soft ones worst, but no intensity was compared with a measurement."}, "notes": ["By symmetry, the optical modes are 3A1g + 8Eg, seen in Raman spectra alone; 5A2u + 9Eu, seen in infrared spectra alone; and 4A1u + 5A2g, seen in neither.", "Only a few kinds of bond are examined in naming a mode's motion, so it may also stretch others.", "The lines are at their harmonic, transverse frequencies. Stability away from Γ wasn't calculated. Intensities are areas, averaged over directions and for a mole of the formula as it's written. A relative one has the largest as 100, and is null where symmetry forbids the line. Brackets give the direction of the field that is absorbed. Only the main shares of the kinetic energy are given.", "The values leave out spin–orbit coupling.", "The remaining notes are on the crystal's structure and ground state.", "The gap in r²SCAN is typically 20 to 30% too narrow, by our tests."], "values": {"infrared_active_lines": 14, "strongest_line_cm-1": 531, "its_intensity_km_per_mol": 2642, "total_intensity_km_per_mol": 6053, "highest_polar_longitudinal_frequency_cm-1": 739, "lines": [{"frequency_cm-1": 69, "symmetry": "Eg", "relative_intensity": null, "raman_active": true, "kinetic_energy": "Sb 44%, O 31%, As 26%"}, {"frequency_cm-1": 127, "symmetry": "Eu (⊥ c)", "relative_intensity": 0, "raman_active": false, "kinetic_energy": "Zn 98%"}, {"frequency_cm-1": 128, "symmetry": "A2g", "relative_intensity": null, "raman_active": false, "kinetic_energy": "Sb 88%"}, {"frequency_cm-1": 134, "symmetry": "A2u (∥ c)", "relative_intensity": 10, "raman_active": false, "kinetic_energy": "Zn 78%, O 15%"}, {"frequency_cm-1": 142, "symmetry": "Eu (⊥ c)", "relative_intensity": 9, "raman_active": false, "kinetic_energy": "Zn 82%"}, {"frequency_cm-1": 161, "symmetry": "A2u (∥ c)", "relative_intensity": 0, "raman_active": false, "kinetic_energy": "Sb 49%, As 40%"}, {"frequency_cm-1": 171, "symmetry": "A2g", "relative_intensity": null, "raman_active": false, "kinetic_energy": "As 75%, O 25%"}, {"frequency_cm-1": 190, "symmetry": "A1u", "relative_intensity": null, "raman_active": false, "kinetic_energy": "Zn 99%"}, {"frequency_cm-1": 247, "symmetry": "Eu (⊥ c)", "relative_intensity": 2, "raman_active": false, "kinetic_energy": "O 95%"}, {"frequency_cm-1": 297, "symmetry": "Eg", "relative_intensity": null, "raman_active": true, "kinetic_energy": "O 84%"}, {"frequency_cm-1": 319, "symmetry": "A2u (∥ c)", "relative_intensity": 0, "raman_active": false, "kinetic_energy": "O 84%"}, {"frequency_cm-1": 339, "symmetry": "Eu (⊥ c)", "relative_intensity": 41, "raman_active": false, "kinetic_energy": "O 65%, Sb 32%"}, {"frequency_cm-1": 353, "symmetry": "A2g", "relative_intensity": null, "raman_active": false, "kinetic_energy": "O 93%"}, {"frequency_cm-1": 359, "symmetry": "Eg", "relative_intensity": null, "raman_active": true, "kinetic_energy": "O 60%, Sb 34%"}, {"frequency_cm-1": 382, "symmetry": "Eu (⊥ c)", "relative_intensity": 18, "raman_active": false, "kinetic_energy": "As 59%, O 27%"}, {"frequency_cm-1": 392, "symmetry": "Eg", "relative_intensity": null, "raman_active": true, "kinetic_energy": "As 51%, O 43%"}, {"frequency_cm-1": 397, "symmetry": "A1u", "relative_intensity": null, "raman_active": false, "kinetic_energy": "O 100%"}, {"frequency_cm-1": 427, "symmetry": "A1g", "relative_intensity": null, "raman_active": true, "kinetic_energy": "O 100%"}, {"frequency_cm-1": 499, "symmetry": "Eg", "relative_intensity": null, "raman_active": true, "kinetic_energy": "O 97%", "motion": "stretches As–O"}, {"frequency_cm-1": 506, "symmetry": "Eu (⊥ c)", "relative_intensity": 2, "raman_active": false, "kinetic_energy": "O 99%", "motion": "stretches As–O"}, {"frequency_cm-1": 531, "symmetry": "Eu (⊥ c)", "relative_intensity": 100, "raman_active": false, "kinetic_energy": "O 84%", "motion": "stretches As–O"}, {"frequency_cm-1": 550, "symmetry": "Eg", "relative_intensity": null, "raman_active": true, "kinetic_energy": "O 89%"}, {"frequency_cm-1": 568, "symmetry": "A2u (∥ c)", "relative_intensity": 36, "raman_active": false, "kinetic_energy": "O 71%, As 22%", "motion": "stretches As–O"}, {"frequency_cm-1": 578, "symmetry": "Eg", "relative_intensity": null, "raman_active": true, "kinetic_energy": "O 99%"}, {"frequency_cm-1": 602, "symmetry": "Eu (⊥ c)", "relative_intensity": 2, "raman_active": false, "kinetic_energy": "O 100%"}, {"frequency_cm-1": 602, "symmetry": "A2g", "relative_intensity": null, "raman_active": false, "kinetic_energy": "O 95%", "motion": "stretches As–O"}, {"frequency_cm-1": 635, "symmetry": "A2u (∥ c)", "relative_intensity": 6, "raman_active": false, "kinetic_energy": "O 92%"}, {"frequency_cm-1": 673, "symmetry": "A1u", "relative_intensity": null, "raman_active": false, "kinetic_energy": "O 99%", "motion": "stretches As–O"}, {"frequency_cm-1": 673, "symmetry": "A1g", "relative_intensity": null, "raman_active": true, "kinetic_energy": "O 100%", "motion": "stretches As–O"}, {"frequency_cm-1": 688, "symmetry": "Eg", "relative_intensity": null, "raman_active": true, "kinetic_energy": "O 96%"}, {"frequency_cm-1": 689, "symmetry": "A1u", "relative_intensity": null, "raman_active": false, "kinetic_energy": "O 100%"}, {"frequency_cm-1": 690, "symmetry": "A1g", "relative_intensity": null, "raman_active": true, "kinetic_energy": "O 100%"}, {"frequency_cm-1": 706, "symmetry": "Eu (⊥ c)", "relative_intensity": 2, "raman_active": false, "kinetic_energy": "O 97%"}, {"frequency_cm-1": 732, "symmetry": "A2g", "relative_intensity": null, "raman_active": false, "kinetic_energy": "O 76%"}]}, "structure": {"cell": {"a": 4.994, "c": 8.97}, "sites": [["Zn", "2b", 0, 0, 0], ["Sb", "2c", "1/3", "2/3", 0.25], ["As", "2d", "2/3", "1/3", 0.25], ["O", "12i", 0.0215, 0.3685, 0.6347]], "relaxed_in": "r²SCAN", "starting_structure": "a calculated one from the Alexandria database"}, "ground_state": {"method": "r²SCAN", "program": "dft", "energy_above_hull_meV_per_atom": 53, "magnetic_order": "none"}, "notes_on_the_results": {"notes": ["The Born charges, as means over directions and each element's atoms, are 2.72 for Zn, 4.47 for Sb, 4.41 for As and −1.93 for O. A line's dipole needn't follow from the mean Born charges, since their principal values run from 3.29 to 5.06 for Sb, from 3.25 to 4.99 for As and from −2.49 to −1.18 for O."]}, "run_times": {"this_property": ["r²SCAN DFPT Γ-point phonons, permittivity and Born charges with their ground state (18 atoms, 75 k-points, further k-points of its own for the field's response): 63 s on 16 vCPUs (Intel Xeon)."]}}